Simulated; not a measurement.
{"formula": "HfSnO4", "space_group": "I-4m2", "property": "relaxed structure and formation energy", "method": {"name": "r²SCAN", "program": "dft", "known_error": "On oxides and halides in our tests, it missed measured formation enthalpies by 0.07 eV per atom and volumes by 1% on average. Its competing phases and elements may have used any of our builds. Put on one zero, their energies agreed within 0.13 meV per atom in nine of ten, but about one magnetic run in fifty ended in another state."}, "notes": ["A learned potential took the relaxation's first steps, and DFT finished it. No distortion of lower symmetry was looked for, except any that an order of spins or orbitals brings, so the crystal may be unstable against one.", "The values with spin–orbit coupling rest on a further run, with no atom moved. All the others leave it out.", "The hull is built from a list of measured and predicted phases of these elements, in the same method. Most of those were relaxed by a learned potential and then loosely by DFT, which in a few left the potential's cell as it was.", "In our tests the cohesive energies of 22 transition metals missed by 0.4 eV per atom on average, and a compound carries its elements' errors in proportion.", "A label such as O1 counts that element's sites, in the structure's order.", "The formation energy is relative to hcp Hf, grey Sn and O₂ molecules.", "The gap in r²SCAN is typically 20 to 30% too narrow, by our tests."], "values": {"formation_energy_eV_per_atom": -2.76, "energy_above_hull_meV_per_atom": 75, "cohesive_energy_eV_per_atom": 6.26, "band_gap_eV": 3.84, "gap_is_direct": false, "least_direct_gap_eV": 4.14, "density_g_per_cm3": 7.2, "volume_Å3_per_atom": 13.89, "magnetic_order": "none", "formation_energy_with_spin_orbit_eV_per_atom": -2.754, "band_gap_with_spin_orbit_eV": 3.84, "least_direct_gap_with_spin_orbit_eV": 4.14, "dimensions_of_bonding": 3, "is_polar": false, "nearest_neighbours_Å": {"Sn–O": 2.05, "Hf–O": 2.06}, "neighbours": {"Hf": "6 O (4 at 2.06 and 2 at 2.14 Å)", "Sn": "6 O (4 at 2.05 and 2 at 2.10 Å)", "O1": "2 Sn at 2.05 Å and 1 Hf at 2.14 Å", "O2": "2 Hf at 2.06 Å and 1 Sn at 2.10 Å"}, "shortest_distances_of_other_pairs_Å": {"Hf–Sn": 3.31, "Hf–Hf": 3.96, "Sn–Sn": 3.96}, "lowest_mixture_of_other_formulas": [{"formula": "HfO2", "space_group": "P2_1/c", "share_of_atoms": 0.5, "formation_energy_eV_per_atom": -3.802, "structure_is_from": "the Materials Project"}, {"formula": "SnO2", "space_group": "P4_2/mnm", "share_of_atoms": 0.5, "formation_energy_eV_per_atom": -1.869, "structure_is_from": "the Materials Project"}], "energy_above_that_mixture_meV_per_atom": 75}, "structure": {"cell": {"a": 3.962, "c": 10.615}, "sites": [["Hf", "2a", 0, 0, 0], ["Sn", "2c", 0, 0.5, 0.25], ["O", "4e", 0, 0, 0.202], ["O", "4f", 0, 0.5, 0.0521]], "relaxed_in": "r²SCAN", "before_relaxation": {"source": "a calculated one from the Alexandria database", "space_group": "I-4m2", "cell": {"a": 3.992, "c": 10.749}, "sites": [["Hf", "2a", 0, 0, 0], ["Sn", "2c", 0, 0.5, 0.25], ["O", "4e", 0, 0, 0.1997], ["O", "4f", 0, 0.5, 0.0512]]}}, "notes_on_the_results": {"notes": ["Through its 6 O, Hf shares edges with 4 Sn, and corners with 4 Hf (Hf–O–Hf 149°). Through its 6 O, Sn shares edges with 4 Hf, and corners with 4 Sn (Sn–O–Sn 151°).", "Another structure of this formula, one from Alexandria in space group I4_1md, lies 26 meV per atom below the crystal. That structure has a formation energy of −2.786 eV per atom and 12.4 Å³ per atom, and is listed with 12 atoms in its primitive cell. On its own mesh of k-points, that structure's gap is 3.0 eV in r²SCAN.", "No moments survive from a start with parallel spins.", "The band gap is indirect, from the zone-boundary point k = (0.5, 0.5, 0.5) to Γ. The least direct gap lies at Γ. Here k is in the reciprocal axes of the conventional cell."]}, "run_times": {"relaxation_and_ground_state": ["The learned potential PET-MAD, first guess at the structure, which DFT may not use (6 atoms): 11 s on 4 vCPUs (Intel Xeon).", "r²SCAN single point, 3 runs (6 atoms): from 4 s (75 k-points) to 9 s (512 k-points) on 4 vCPUs (AMD EPYC), summing to 20 s.", "r²SCAN relaxation (6 atoms, 128 k-points, 6 steps): 10 s on 4 vCPUs (AMD EPYC).", "r²SCAN single point with band energies, 2 runs (6 atoms, 128 k-points): 6 s (bands at 7 k-points) and 8 s (bands at 87 k-points) on 4 vCPUs (AMD EPYC).", "r²SCAN+SOC single point with band energies (6 atoms, 75 k-points, bands at 10 k-points): 7 s on 4 vCPUs (AMD EPYC).", "Together these used 4.1 vCPU-minutes."]}}